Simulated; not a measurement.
{"formula": "ZrMnP", "space_group": "Pnma", "property": "orbital make-up of the electronic states", "method": {"name": "r²SCAN, with Löwdin's projections of the states", "program": "our DFT code", "known_error": "In our tests on 61 crystals, our DFT code and VASP agreed within 0.05 eV on a centre and 1 point on a share nine times in ten, but another choice of orbitals often changes a share by 10 to 60% of itself, and typically moves a centre by 0.1 eV, or by 0.3 for an early metal's d and 0.7 for a metal's p."}, "notes": ["Our DFT code projects the states on free atoms' orbitals, made orthogonal by Löwdin's method, and our own script averages over energy, so counts and shares are approximate.", "A shell's centre is the mean energy of the middle 80% of its filled states, over all its element's atoms, and its marks are the means around their 10% and 90% points. Its count includes its share of the bonds, so a formally empty shell has one too.", "Energies are from the Fermi level, and states are counted down to −12 eV, or −17 for Zr 4d and P 3p. A shell may have gaps between its marks, so its centre is a mean and needn't be a level. Weight in a distant band can pull a mark far out, and the centre too.", "Densities of states are of both spins, and are converged to about 5%, except beside narrow peaks and in dips. Those at the Fermi level are averaged over about 0.1 eV, so beside a steep edge they take in its tail.", "The rest of the states lies in shells that aren't named, such as most elements' outer s, or in no orbital, as between the atoms. Most metals' empty p shells aren't projected on, so their neighbours' counts and shares take in part of that weight.", "The remaining notes are on the crystal's structure and ground state.", "r²SCAN can give a metal moments that are too large, or that the real one lacks, and can choose the wrong order."], "caution": "The crystal's structure or ground state is in some doubt; see the notes after the results.", "structure": {"cell": {"a": 6.451, "b": 3.631, "c": 7.586}, "sites": [["Zr", "4c", 0.033, 0.25, 0.1761], ["Mn", "4c", 0.1347, 0.25, 0.5598], ["P", "4c", 0.2652, 0.25, 0.8721]], "relaxed_in": "r²SCAN", "starting_structure": "a calculated one from the Materials Project"}, "values": {"filled_shells": {"Zr 4d": {"electrons_per_atom": 3.3, "centre_eV": -2.91, "lower_mark_eV": -7.7, "upper_mark_eV": -0.8}, "Mn 3d": {"electrons_per_atom": 5.9, "centre_eV": -2.31, "lower_mark_eV": -4.8, "upper_mark_eV": -0.8}, "P 3p": {"electrons_per_atom": 3.8, "centre_eV": -4.89, "lower_mark_eV": -6.5, "upper_mark_eV": -2.7}}, "states_at_the_fermi_level_per_eV_per_atom": 0.27, "mean_states_per_eV_per_atom_in_ranges_from_the_fermi_level": {"−1.5 to 0 eV": 0.65, "−0.3 to 0 eV": 0.27, "0 to 0.3 eV": 0.38, "0 to 1.5 eV": 0.63}, "shares_at_the_fermi_level_percent": {"Mn 3d": 48, "Zr 4d": 39, "P 3p": 6, "the rest": 8}, "states_at_the_fermi_level_per_eV_per_atom_of_its_element": {"Zr 4d": 0.31, "Mn 3d": 0.38, "P 3p": 0.045}}, "ground_state": {"method": "r²SCAN", "program": "our DFT code", "energy_above_hull_meV_per_atom": 0, "magnetic_order": "ferromagnetic", "kind_of_order_is_decided_in_this_method": false}, "notes_on_the_results": {"notes": ["Within 1.5 eV of the Fermi level the density of states, per eV and atom and averaged over about 0.1 eV, is highest (1.00) at −1.45 eV. Within 1.5 eV of the Fermi level it is lowest (0.26) at −0.05 eV.", "The remaining notes are on the crystal's structure and ground state.", "Learned potentials relaxed some other structures of this formula and put them higher, and DFT didn't calculate them, so one may still be lower.", "The magnetic order is undecided, since the lowest states are too close to rank with confidence."]}, "run_times": {"this_property": ["Our DFT code, r²SCAN single point with density of states (12 atoms, 300 k-points, 1,620-point k-mesh for the density of states, spin-polarised): 86 s on 16 vCPUs (Intel Xeon)."]}}